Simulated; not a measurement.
{"material": "amorphous SiO₂/largely crystalline HfO₂ with an oxide layer of 50% Ga and 50% Mo", "family": "dipole layers between amorphous silica and largely crystalline hafnia", "design": {"dopant": "Ga", "codopant": "Mo", "share": 50}, "added_cations_1e14_per_cm2": {"Ga": 3.63, "Mo": 3.63}, "method": "Learned potentials made this structure. NEP89 quenched the two films, and PET-MAD relaxed them, and then, with every mass set to 25 u, melted the middle of the stack at 5000 K, held it at 3200 K for 4.5 ps, cooled it to 1400 K in 9 ps and then to 100 K, and relaxed it. r²SCAN at 500 eV (PAW, Γ point, dipole correction) then relaxed it for up to 12 steps, towards 0.12 eV/Å. Atoms tagged 0 stayed where the potentials put them, and those tagged 2 moved as one body. The undoped stacks' and crystalline oxides' values were calculated beforehand in the DFT code, with the same PAW files. A threshold shift is the vacuum step of a blank, which is the same stack with a layer of HfO₂, less this stack's.", "check_against_measurements": "This method missed its check: for six elements, differences between mean shifts were 0.32 V off, where 0.25 was allowed and predicting no change gives 0.44. That supports a large change's direction, and not its size. The other quantities are unchecked. No measured shift was compared for Ga. No measured shift was compared for Mo.", "limits": "There is no silicon channel, gate metal or fixed charge, and the layer was put at the interface by hand. The potentials have no explicit long-range electrostatics. PET-MAD's energies favour large dipoles more than r²SCAN's do, so it probably exaggerates differences between layers. The slab's free faces can set its gap. The melt's height is fixed by an assumed volume for each oxide, which the added thickness mostly repeats.", "note": "This is one small glass. Its step scatters from glass to glass by 0.6 to 1.2 V, depending on the layer, so only the mean of many is a prediction. A state's shares are as the DFT code divides it among the atoms, and another division would give other shares.", "zero_of_the_shifts": "The blank only adds HfO₂ to HfO₂, which should shift nothing, yet its vacuum step lies 0.26 ± 0.05 V from that of the stack with no layer, for an unknown cause. So the zero of these shifts is unsure by about that much, and those from the blank were mostly more negative than the measured ones.", "threshold_shift_of_all_cells_V": {"mean": -0.004, "standard_error": 0.075, "cells": 128, "mean_from_the_stack_with_no_layer": 0.261}, "r2SCAN": {"vacuum_step_hafnia_less_silica_eV": -1.401, "slab_gap_eV": 2.15, "highest_filled_state_shares": {"Si": 0.0, "O": 0.95, "Hf": 0.05, "Ga": 0.0, "Mo": 0.0}, "lowest_empty_state_shares": {"Si": 0.0, "O": 0.36, "Hf": 0.03, "Ga": 0.02, "Mo": 0.59}, "threshold_shift_V": 0.78, "largest_force_left_eV_per_angstrom": 0.094, "dopants": {"Ga": {"effective_coordination_number": 3.91, "oxygen_bond_angstrom": 1.841, "share_of_its_oxygens_on_Si": 0.71, "share_of_its_oxygens_on_Hf": 0.07}, "Mo": {"effective_coordination_number": 4.05, "oxygen_bond_angstrom": 1.789, "share_of_its_oxygens_on_Si": 0.12, "share_of_its_oxygens_on_Hf": 0.59}}, "Si_O_Si_bridges": 41, "oxygens_on_one_Si": 15, "O_O_bonds": 0}, "structure_from_the_learned_potentials": {"cell_angstrom": [10.5, 10.5, 30.0], "elements": "Si O O Si Si O O O O Si O O O Si O Si O Si O O O O Si O Si Si Si Si O O Si O O O Si Si Si Si O O O O Si O O O Si O O O O O O O O Si O O O O O O O O O Si O Si O Si O Si O O O Hf O O Hf O Hf Hf Hf O O Hf Hf O Hf O O O Hf O Hf O O O O O Hf Hf O O Hf O Hf O O O O O O Hf Hf O O Hf O O O O O Hf O Hf O O O Hf O Hf O O O Hf Hf O O Hf O O O O O Ga O Mo Ga O O O O O O Mo O O Mo Mo O O O Ga O O Ga O O O", "tags": "01111010111010101101110001110011001101001000010100111111110111100010000121221121212121122221121111212221221111211112212212112222221221121211212111111111111111111111111111", "positions_angstrom": [[6.169, 8.598, 8.668], [0.95, 10.182, 11.613], [9.618, 3.086, 9.946], [9.919, 9.972, 11.125], [7.528, 5.809, 11.753], [3.147, 6.063, 6.909], [1.606, 7.0, 11.691], [7.966, 6.501, 6.166], [4.626, 6.961, 12.226], [8.52, 0.164, 13.812], [8.76, 4.792, 11.673], [3.481, 0.656, 8.329], [6.138, 5.015, 11.398], [1.668, 5.991, 7.599], [5.316, 8.206, 9.995], [1.436, 3.488, 6.3], [2.382, 9.858, 13.912], [2.404, 10.207, 12.31], [7.749, 8.847, 8.86], [0.184, 5.663, 13.604], [5.008, 1.27, 10.355], [6.026, 9.099, 12.48], [9.06, 3.06, 6.646], [9.16, 4.525, 7.29], [2.323, 1.757, 8.517], [10.039, 3.89, 11.291], [4.593, 5.128, 11.84], [1.913, 5.912, 10.544], [2.502, 4.258, 5.287], [5.231, 5.897, 5.509], [8.678, 7.759, 9.62], [7.728, 6.94, 10.624], [0.892, 1.212, 9.038], [1.892, 6.64, 9.079], [4.905, 8.453, 11.53], [9.827, 5.499, 14.99], [6.396, 6.218, 6.653], [2.138, 9.549, 15.496], [6.425, 4.864, 7.59], [9.197, 1.808, 7.679], [7.434, 6.5, 13.205], [5.918, 7.503, 7.509], [6.14, 3.351, 7.013], [2.119, 2.193, 6.964], [5.834, 2.175, 8.083], [2.91, 2.694, 9.745], [3.899, 4.96, 5.936], [3.48, 9.224, 11.605], [10.445, 3.09, 5.705], [4.702, 3.563, 6.264], [0.078, 8.223, 13.43], [2.946, 1.216, 12.049], [0.822, 4.752, 10.776], [10.366, 2.912, 12.53], [3.421, 5.341, 10.741], [3.786, 2.131, 11.014], [4.252, 3.36, 12.015], [9.286, 0.499, 10.041], [7.493, 2.953, 6.131], [2.348, 7.009, 14.211], [8.88, 10.173, 12.343], [9.839, 8.499, 10.446], [9.153, 4.042, 14.938], [9.209, 6.753, 8.497], [0.376, 6.528, 6.679], [5.028, 0.92, 8.747], [0.726, 8.932, 16.013], [9.854, 1.72, 9.162], [5.696, 10.062, 8.247], [9.309, 6.097, 7.049], [1.32, 4.409, 7.66], [1.069, 6.992, 13.209], [7.303, 10.165, 22.895], [9.12, 8.968, 21.115], [2.049, 2.43, 24.661], [5.553, 3.801, 23.186], [3.902, 3.942, 15.795], [5.718, 5.913, 16.748], [3.805, 6.384, 24.288], [8.525, 6.651, 19.967], [2.053, 3.8, 23.188], [1.882, 1.65, 17.729], [9.052, 9.051, 23.188], [5.94, 3.583, 20.951], [5.555, 5.239, 24.712], [7.157, 1.645, 20.743], [0.129, 10.148, 20.422], [7.301, 7.639, 22.704], [0.305, 6.386, 24.288], [0.3, 7.638, 22.704], [9.052, 7.681, 24.661], [6.091, 6.433, 20.563], [2.236, 8.174, 18.289], [5.554, 10.489, 24.711], [0.001, 2.659, 14.509], [4.559, 1.741, 14.398], [4.124, 7.005, 18.454], [7.472, 4.513, 18.345], [2.05, 7.679, 24.663], [5.407, 7.822, 14.993], [2.052, 9.05, 23.19], [7.304, 6.386, 24.287], [3.797, 7.638, 22.705], [7.314, 10.231, 19.906], [0.303, 1.137, 24.286], [0.303, 10.164, 22.898], [0.094, 2.766, 20.563], [7.143, 1.778, 18.626], [2.684, 8.19, 20.269], [2.425, 3.674, 18.146], [0.299, 2.388, 22.702], [3.972, 9.518, 18.432], [8.854, 3.739, 21.073], [7.511, 5.058, 20.283], [7.339, 8.173, 20.44], [9.053, 10.489, 24.712], [3.796, 2.388, 22.702], [3.933, 3.066, 20.337], [0.304, 4.915, 22.899], [2.053, 10.488, 24.712], [0.682, 9.232, 18.787], [5.55, 2.431, 24.657], [1.962, 3.283, 21.057], [4.124, 6.824, 20.56], [2.056, 5.238, 24.713], [3.803, 1.137, 24.286], [9.05, 2.431, 24.657], [3.803, 4.914, 22.898], [5.55, 7.68, 24.66], [9.053, 3.802, 23.186], [2.03, 3.024, 14.076], [7.304, 1.137, 24.284], [3.802, 10.164, 22.898], [9.256, 1.193, 20.86], [1.971, 10.41, 21.147], [5.552, 9.052, 23.187], [3.823, 10.206, 20.319], [7.298, 2.39, 22.701], [3.286, 1.48, 19.204], [5.081, 8.117, 17.154], [9.054, 5.239, 24.712], [6.736, 8.582, 18.252], [7.304, 4.916, 22.896], [5.341, 8.849, 21.032], [6.48, 3.069, 15.996], [6.851, 8.106, 13.78], [4.917, 3.602, 18.406], [7.26, 0.052, 18.03], [6.158, 1.389, 15.27], [8.154, 9.235, 14.635], [0.584, 5.345, 16.074], [5.221, 1.133, 20.805], [10.305, 4.127, 18.908], [9.015, 6.772, 15.513], [9.791, 0.835, 14.566], [6.052, 4.268, 17.28], [8.816, 10.43, 17.407], [7.258, 1.127, 13.906], [3.737, 3.309, 14.221], [0.994, 4.642, 17.718], [4.352, 5.075, 13.549], [0.528, 1.383, 19.153], [3.171, 8.504, 16.284], [9.791, 8.363, 15.071], [0.703, 2.841, 16.545], [6.061, 0.054, 16.568], [4.11, 6.922, 14.061], [2.34, 0.471, 16.254], [3.609, 5.023, 20.295], [1.463, 6.254, 18.32]]}, "structure_after_r2SCAN": {"cell_angstrom": [10.5, 10.5, 30.0], "elements": "Si O O Si Si O O O O Si O O O Si O Si O Si O O O O Si O Si Si Si Si O O Si O O O Si Si Si Si O O O O Si O O O Si O O O O O O O O Si O O O O O O O O O Si O Si O Si O Si O O O Hf O O Hf O Hf Hf Hf O O Hf Hf O Hf O O O Hf O Hf O O O O O Hf Hf O O Hf O Hf O O O O O O Hf Hf O O Hf O O O O O Hf O Hf O O O Hf O Hf O O O Hf Hf O O Hf O O O O O Ga O Mo Ga O O O O O O Mo O O Mo Mo O O O Ga O O Ga O O O", "tags": "01111010111010101101110001110011001101001000010100111111110111100010000121221121212121122221121111212221221111211112212212112222221221121211212111111111111111111111111111", "positions_angstrom": [[6.169, 8.598, 8.668], [0.938, 10.213, 11.578], [9.625, 3.1, 9.917], [9.912, 9.973, 11.101], [7.513, 5.824, 11.74], [3.147, 6.063, 6.909], [1.594, 7.055, 11.666], [7.966, 6.501, 6.166], [4.585, 6.999, 12.216], [8.509, 0.173, 13.763], [8.716, 4.779, 11.645], [3.481, 0.656, 8.329], [6.11, 5.064, 11.375], [1.668, 5.991, 7.599], [5.315, 8.196, 9.985], [1.436, 3.488, 6.3], [2.373, 9.897, 13.849], [2.394, 10.245, 12.255], [7.749, 8.847, 8.86], [0.127, 5.719, 13.517], [5.006, 1.288, 10.351], [6.019, 9.12, 12.445], [9.06, 3.06, 6.646], [9.16, 4.525, 7.29], [2.323, 1.757, 8.517], [10.015, 3.907, 11.267], [4.574, 5.176, 11.834], [1.89, 5.939, 10.548], [2.502, 4.258, 5.287], [5.231, 5.897, 5.509], [8.682, 7.765, 9.611], [7.738, 6.965, 10.629], [0.892, 1.212, 9.038], [1.892, 6.64, 9.079], [4.888, 8.48, 11.507], [9.785, 5.532, 14.905], [6.396, 6.218, 6.653], [2.113, 9.62, 15.43], [6.425, 4.864, 7.59], [9.197, 1.808, 7.679], [7.424, 6.512, 13.194], [5.918, 7.503, 7.509], [6.14, 3.351, 7.013], [2.119, 2.193, 6.964], [5.834, 2.175, 8.083], [2.918, 2.723, 9.716], [3.899, 4.96, 5.936], [3.477, 9.275, 11.547], [10.445, 3.09, 5.705], [4.702, 3.563, 6.264], [0.073, 8.278, 13.414], [2.922, 1.26, 12.007], [0.79, 4.793, 10.78], [10.337, 2.924, 12.498], [3.389, 5.358, 10.751], [3.787, 2.163, 10.989], [4.248, 3.39, 11.994], [9.273, 0.507, 10.031], [7.493, 2.953, 6.131], [2.321, 7.007, 14.19], [8.863, 10.15, 12.307], [9.858, 8.506, 10.414], [9.105, 4.08, 14.85], [9.209, 6.753, 8.497], [0.376, 6.528, 6.679], [5.028, 0.92, 8.747], [0.726, 8.961, 15.975], [9.854, 1.72, 9.162], [5.696, 10.062, 8.247], [9.309, 6.097, 7.049], [1.32, 4.409, 7.66], [1.05, 7.036, 13.181], [7.234, 10.324, 22.79], [9.048, 9.104, 21.003], [1.981, 2.589, 24.556], [5.485, 3.96, 23.08], [3.881, 3.943, 15.733], [5.566, 5.953, 16.628], [3.736, 6.544, 24.183], [8.44, 6.777, 19.794], [1.984, 3.959, 23.083], [1.792, 1.713, 17.656], [8.984, 9.21, 23.083], [5.89, 3.71, 20.834], [5.487, 5.399, 24.607], [7.088, 1.759, 20.656], [0.059, 10.29, 20.325], [7.233, 7.798, 22.599], [0.236, 6.546, 24.183], [0.232, 7.798, 22.599], [8.984, 7.84, 24.556], [6.037, 6.564, 20.511], [2.174, 8.273, 18.185], [5.486, 10.649, 24.606], [-0.05, 2.676, 14.477], [4.528, 1.759, 14.298], [4.087, 7.117, 18.383], [7.36, 4.629, 18.216], [1.981, 7.839, 24.558], [5.39, 7.891, 14.941], [1.984, 9.21, 23.084], [7.236, 6.545, 24.182], [3.729, 7.798, 22.6], [7.229, 10.356, 19.814], [0.234, 1.296, 24.181], [0.234, 10.323, 22.793], [0.016, 2.924, 20.465], [7.14, 1.892, 18.539], [2.63, 8.289, 20.15], [2.366, 3.732, 18.027], [0.23, 2.547, 22.597], [3.938, 9.63, 18.335], [8.802, 3.927, 20.973], [7.432, 5.185, 20.153], [7.279, 8.3, 20.325], [8.984, 10.648, 24.606], [3.728, 2.547, 22.597], [3.867, 3.17, 20.237], [0.236, 5.074, 22.794], [1.985, 10.648, 24.607], [0.68, 9.413, 18.686], [5.482, 2.59, 24.552], [1.889, 3.436, 20.95], [4.067, 6.931, 20.482], [1.987, 5.397, 24.608], [3.735, 1.296, 24.181], [8.982, 2.59, 24.552], [3.735, 5.074, 22.793], [5.482, 7.84, 24.555], [8.985, 3.961, 23.081], [1.978, 3.057, 14.04], [7.235, 1.297, 24.179], [3.734, 10.323, 22.793], [9.178, 1.35, 20.791], [1.902, 10.469, 21.065], [5.484, 9.211, 23.082], [3.758, 10.31, 20.212], [7.23, 2.55, 22.596], [3.169, 1.571, 19.144], [5.039, 8.215, 17.087], [8.986, 5.399, 24.606], [6.701, 8.703, 18.155], [7.235, 5.076, 22.791], [5.282, 8.979, 20.934], [6.45, 3.133, 15.884], [6.839, 8.128, 13.743], [4.856, 3.62, 18.306], [7.208, 0.174, 17.931], [6.138, 1.464, 15.152], [8.133, 9.257, 14.594], [0.58, 5.356, 15.948], [5.144, 1.266, 20.694], [10.228, 4.235, 18.783], [9.007, 6.801, 15.489], [9.784, 0.832, 14.515], [5.951, 4.322, 17.156], [8.769, 10.52, 17.321], [7.264, 1.161, 13.821], [3.693, 3.324, 14.151], [0.952, 4.729, 17.619], [4.327, 5.103, 13.534], [0.45, 1.511, 19.096], [3.159, 8.587, 16.2], [9.775, 8.395, 15.05], [0.601, 2.871, 16.49], [6.006, 0.176, 16.482], [4.086, 6.951, 14.062], [2.285, 0.55, 16.169], [3.585, 5.128, 20.174], [1.426, 6.346, 18.201]]}, "run_times": ["melt and quench of 2 cells with the learned potential PET-MAD, 64 runs (170 atoms): 2,516 to 6,238 s each on 4 vCPUs (AMD EPYC, Intel Xeon).", "r²SCAN relaxation, 128 runs (170 atoms): 104 to 777 s each on 16 vCPUs (AMD EPYC, Intel Xeon).", "HSE06 single point, 4 runs (170 atoms): 717 to 987 s each on 16 vCPUs (AMD EPYC, Intel Xeon)."]}